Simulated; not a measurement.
{"formula": "K2LiSrBr5", "space_group": "Cmc2_1", "property": "Bader charges", "method": {"name": "r²SCAN+rVV10, with Bader's analysis of the density", "program": "our DFT code", "known_error": "In our tests on over 100 crystals, our DFT code's and VASP's mean charges of an element differed by 0.01 e in the median, and by about 0.3 e at most, in perchlorates, where our DFT code's match a calculation with all the electrons."}, "notes": ["A Bader charge is not an oxidation state: in a salt it's usually smaller, and in an alloy it also counts how the atoms share the space.", "Our own script averages the atoms' charges, and gives any maximum of the density on a bond between two like atoms of a non-metal or metalloid to those atoms.", "The remaining notes are on the crystal's structure and ground state.", "The gap of a halide in r²SCAN+rVV10 is typically 25 to 35% too narrow, by our tests."], "values": {"mean_charges_e": {"K": 0.85, "Li": 0.9, "Sr": 1.58, "Br": -0.84}, "mean_basin_volumes_Å3": {"K": 21.9, "Li": 3.9, "Sr": 19.3, "Br": 43.1}}, "structure": {"cell": {"a": 4.458, "b": 18.723, "c": 13.531}, "sites": [["K", "4a", 0, 0.104, 0], ["K", "4a", 0, 0.1236, 0.3528], ["Li", "4a", 0, 0.4566, 0.2533], ["Sr", "4a", 0, 0.2008, 0.658], ["Br", "4a", 0, 0.0392, 0.6652], ["Br", "4a", 0, 0.2894, 1.0059], ["Br", "4a", 0, 0.3155, 0.3108], ["Br", "4a", 0, 0.3591, 0.6749], ["Br", "4a", 0, 0.4927, 0.9182]], "relaxed_in": "r²SCAN+rVV10", "starting_structure": "a calculated one from the Alexandria database"}, "ground_state": {"method": "r²SCAN+rVV10", "program": "our DFT code", "energy_above_hull_meV_per_atom": 20, "magnetic_order": "none"}, "run_times": {"this_property": ["Our DFT code, r²SCAN+rVV10 single point with Bader charges (18 atoms, 80 k-points): 26 s on 16 vCPUs (Intel Xeon)."]}}